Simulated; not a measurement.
{"formula": "Th2Fe2Sn2C", "space_group": "C2/m", "property": "band gap", "method": {"name": "HSE06, without phonons or spin–orbit coupling", "program": "dft", "known_error": "In our tests HSE06 closed several narrow gaps, of up to 0.3 eV, and an optical one of 0.75 eV. A zero can also be false where the real crystal has a lower symmetry."}, "notes": ["The remaining notes are on the crystal's structure and ground state.", "r²SCAN puts the magnetic metals Cr, Fe and Co too low in energy beside many of their compounds, so one that has been made can seem unstable, most of all where that element is among its competing phases.", "r²SCAN can give a metal moments that are too large, or that the real one lacks, and can choose the wrong order."], "caution": "The crystal's structure or ground state is in some doubt; see the notes after the results.", "values": {"band_gap_eV": 0.0}, "structure": {"cell": {"a": 11.757, "b": 4.169, "c": 7.543, "beta": 128.09}, "sites": [["Th", "4i", 0.4561, 0, 0.7302], ["Fe", "4i", 0.1774, 0, 0.0638], ["Sn", "4i", 0.1682, 0, 0.7006], ["C", "2a", 0, 0, 0]], "relaxed_in": "r²SCAN", "starting_structure": "a calculated one from the Alexandria database"}, "ground_state": {"method": "r²SCAN", "program": "dft", "energy_above_hull_meV_per_atom": 49, "band_gap_eV": 0.0, "band_gap_with_spin_orbit_eV": 0.0, "magnetic_order": "antiferromagnetic"}, "notes_on_the_results": {"notes": ["The remaining notes are on the crystal's structure and ground state.", "In its magnetic order, a distortion shifts atoms by up to 0.02 Å, which is averaged out in the structure that is given."]}, "run_times": {"this_property": ["HSE06 single point with band energies (28 atoms, 36 k-points, bands at 15 k-points, spin-polarised): 3.4 min on 32 vCPUs (Intel Xeon).", "HSE06 single point (28 atoms, 36 k-points, spin-polarised): 96 s on 32 vCPUs (Intel Xeon).", "Together these used 2.7 vCPU-hours."]}}